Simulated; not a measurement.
{"series": "Defects on As's site in GaAs, at a charge of −2, as scatterers of heat", "what_changes": "the guest", "about": "These values are gathered from the members' own records, and the series may have further members that aren't given here. A pair of members is compared in the methods that have both. The methods disagree on it if two put it in opposite orders, each by more than any stated margin, and it's otherwise too close to tell if one is within that margin. Signs are counted likewise. A percentage is null where the mean size is within the margin. Agreement between methods doesn't show that they're right.", "quantities": [{"quantity": "the thermal resistivity that 1e20 defects per cm³ add at 300 K, in m K/kW", "methods_and_checks": ["Each value is from VASP's force constants in that method, our T-matrix for one defect, and phono3py's Boltzmann equation, with our own sum over the three lowest branches. HSE06 and PBEsol take part of their force constants from r²SCAN, so the three aren't independent. Scattering by free carriers is left out, and for dopants that give them the measured added resistivity is typically four times r²SCAN's. For other impurities r²SCAN's is typically off by a factor of 1.6, either way. Both missed our pass mark of 1.5. Defects nearly always lower the conductivity, so the tally of signs says little here."], "members": [{"member": "H", "note": "It's rough in r²SCAN and HSE06, for a reason that its own record gives. In r²SCAN the guest has moved 1.2 Å off the site of the As that it replaces, so it isn't a plain substitution, and is more like an interstitial beside a vacancy.", "r²SCAN": 63.8, "HSE06": 72.9}, {"member": "B", "r²SCAN": 7.82, "HSE06": 7.16, "PBEsol": 7.76}], "agreement": {"all methods": {"on_each_member's_sign": {"agree": 2, "disagree": 0}, "on_each_pair's_order": {"agree": 1, "disagree": 0}}, "HSE06 against r²SCAN": {"on_each_member's_sign": {"agree": 2, "disagree": 0}, "on_each_pair's_order": {"agree": 1, "disagree": 0}, "mean_difference": 4.22, "mean_absolute_difference_as_percent_of_the_mean_size": 13.6, "mean_absolute_difference_in_changes_between_members_as_percent_of_their_mean_size": 17.4}}}, {"quantity": "the fall in the conductivity, as a mean over directions, at 300 K with 1e20 defects per cm³, in per cent", "methods_and_checks": ["Each value is from VASP's force constants in that method, our T-matrix for one defect, and phono3py's Boltzmann equation, with our own sum over the three lowest branches. HSE06 and PBEsol take part of their force constants from r²SCAN, so the three aren't independent. Scattering by free carriers is left out, and for dopants that give them the measured added resistivity is typically four times r²SCAN's. For other impurities r²SCAN's is typically off by a factor of 1.6, either way. Both missed our pass mark of 1.5. Defects nearly always lower the conductivity, so the tally of signs says little here."], "members": [{"member": "H", "note": "It's rough in r²SCAN and HSE06, for a reason that its own record gives. In r²SCAN the guest has moved 1.2 Å off the site of the As that it replaces, so it isn't a plain substitution, and is more like an interstitial beside a vacancy.", "r²SCAN": 73.4, "HSE06": 77.4}, {"member": "B", "r²SCAN": 25.2, "HSE06": 25.2, "PBEsol": 22.3}], "agreement": {"margin": 1.0, "all methods": {"on_each_member's_sign": {"agree": 2, "disagree": 0}, "on_each_pair's_order": {"agree": 1, "disagree": 0}}, "HSE06 against r²SCAN": {"on_each_member's_sign": {"agree": 2, "disagree": 0}, "on_each_pair's_order": {"agree": 1, "disagree": 0}, "mean_difference": 2.0, "mean_absolute_difference_as_percent_of_the_mean_size": 4.1, "mean_absolute_difference_in_changes_between_members_as_percent_of_their_mean_size": 8.3}}}, {"quantity": "the guest's mean stiffness against being moved alone, as a change in per cent from that of the atom that it replaces", "methods_and_checks": ["Each value is from VASP's force constants in that method, our T-matrix for one defect, and phono3py's Boltzmann equation, with our own sum over the three lowest branches. HSE06 and PBEsol take part of their force constants from r²SCAN, so the three aren't independent. Scattering by free carriers is left out, and for dopants that give them the measured added resistivity is typically four times r²SCAN's. For other impurities r²SCAN's is typically off by a factor of 1.6, either way. Both missed our pass mark of 1.5."], "members": [{"member": "H", "note": "It's rough in r²SCAN and HSE06, for a reason that its own record gives. In r²SCAN the guest has moved 1.2 Å off the site of the As that it replaces, so it isn't a plain substitution, and is more like an interstitial beside a vacancy.", "r²SCAN": -61.0, "HSE06": -62.0}, {"member": "B", "r²SCAN": 20.0, "HSE06": 18.0, "PBEsol": 22.0}], "agreement": {"margin": 2.0, "all methods": {"on_each_member's_sign": {"agree": 2, "disagree": 0}, "on_each_pair's_order": {"agree": 1, "disagree": 0}}, "HSE06 against r²SCAN": {"on_each_member's_sign": {"agree": 2, "disagree": 0}, "on_each_pair's_order": {"agree": 1, "disagree": 0}, "mean_difference": -1.5, "mean_absolute_difference_as_percent_of_the_mean_size": 3.7, "mean_absolute_difference_in_changes_between_members_as_percent_of_their_mean_size": 1.2}}}]}